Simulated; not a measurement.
{"formula": "K2MnFeCl6", "space_group": "I4/m", "property": "effective masses", "method": {"name": "r²SCAN+U without spin–orbit coupling or phonons, as the bare bands' conductivity masses, averaged over each edge's carriers at 300 K", "program": "The DFT code and BoltzTraP2 26.3.1"}, "notes": ["A carrier's mass is the harmonic mean over directions.", "The distance to the next band is the least at one k-point, among the states within 0.1 eV of the edge.", "A density-of-states mass is that of one band with both spins which would hold as many carriers.", "The moments are held in their order, which a real crystal may have lost at 300 K. Another order, even of nearly the same energy, can halve or double a heavy mass.", "Values are capped at 50 mₑ. A heavier mass is only rough, and the interpolation's noise can make it far too light.", "These masses can depend strongly on the U, and with the same U two codes differed by a quarter in one of our tests. Real carriers in such a crystal may hop as small polarons, which are left out.", "Coordinates of k are in the reciprocal axes of the conventional cell.", "The remaining notes are on the crystal's structure and ground state.", "In our tests on five chlorides and bromides, the gap in r²SCAN with a U was up to 1.5 eV too narrow.", "r²SCAN+U can choose the wrong magnetic order, or give one to a crystal that really has none."], "caution": "Some of these results are doubtful; see the notes after them.", "values": {"electron_mass_mₑ": 1.3, "electron_masses_by_direction_mₑ": {"in the ab plane": 1.3, "along c": 1.3}, "electron_density_of_states_mass_mₑ": 0.79, "effective_density_of_conduction_states_at_300_K_per_cm3": 1.8e+19, "conduction_bottom_at": "zone-boundary point k = (0, 0, 1)", "distance_to_the_next_conduction_band_of_its_spin_eV": 0.45, "distance_to_the_conduction_bottom_of_the_other_spin_eV": 1.07, "hole_mass_mₑ": 6.8, "hole_masses_by_direction_mₑ": {"in the ab plane": 4.6, "along c": "over 50"}, "hole_density_of_states_mass_mₑ": 6.1, "effective_density_of_valence_states_at_300_K_per_cm3": 3.8e+20, "valence_top_at": "zone-boundary point k = (0.5, 0.5, 0.5)", "distance_to_the_next_valence_band_of_its_spin_eV": 0.55, "distance_to_the_valence_top_of_the_other_spin_eV": 0.94}, "structure": {"cell": {"a": 6.959, "c": 10.141}, "sites": [["K", "4d", 0, 0.5, 0.25], ["Mn", "2a", 0, 0, 0], ["Fe", "2b", 0, 0, 0.5], ["Cl", "4e", 0, 0, 0.2564], ["Cl", "8h", 0.197, 0.3033, 0]], "relaxed_in": "r²SCAN+U (U = 1.7 eV on Mn and 2.5 eV on Fe)", "starting_structure": "a calculated one from the Alexandria database"}, "ground_state": {"method": "r²SCAN+U", "program": "dft", "energy_above_hull_meV_per_atom": 19, "magnetic_order": "ferrimagnetic"}, "notes_on_the_results": {"notes": ["Holes, whose edge lies at the zone-boundary point k = (0.5, 0.5, 0.5): 4.60 mₑ in the ab plane and 150 along c, with a harmonic mean of 6.80. Their density-of-states mass, that of one band with both spins which would hold as many carriers as all their valleys do, is 6.08 mₑ. At the edge's own wavevector, the next band of its spin lies 0.78 eV lower. Among the states within 0.1 eV of the edge, that vertical distance falls to about 0.55 eV. The other spin's edge lies about 0.94 eV lower."], "on_the_method": {"known_error": "We have no test on magnets or on bands as narrow as its holes', whose masses depend strongly on the functional and the U, and whose real carriers often hop as small polarons."}}, "run_times": {"this_property": ["r²SCAN+U single point with band energies, 5 runs (10 atoms, 200 k-points, spin-polarised): from 14 s (bands at 61 k-points) to 35 s (bands at 230 k-points) on 16 vCPUs, summing to 1.9 min.", "BoltzTraP2, band interpolation and Boltzmann transport (10 atoms, 3 bands, 285 irreducible k-points): 5 s on 4 vCPUs (AMD EPYC).", "Together these used 31 vCPU-minutes."]}}